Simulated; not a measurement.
{"formula": "LaMg10Pd2", "space_group": "Fmmm", "property": "relaxed structure and formation energy", "method": {"name": "r²SCAN", "program": "dft", "known_error": "On alloys and other crystals with few anions or none in our tests, it missed measured formation enthalpies by 0.05 eV per atom and volumes by 1.5% on average. Its competing phases and elements may have used any of our builds. Put on one zero, their energies agreed within 0.13 meV per atom in nine of ten, but about one magnetic run in fifty ended in another state."}, "notes": ["A learned potential took the relaxation's first steps, and DFT finished it. No distortion of lower symmetry was looked for, except any that an order of spins or orbitals brings, so the crystal may be unstable against one.", "The hull is built from a list of measured and predicted phases of these elements, in the same method. Most of those were relaxed by a learned potential and then loosely by DFT, which in a few left the potential's cell as it was.", "In our tests the cohesive energies of 22 transition metals missed by 0.4 eV per atom on average, and a compound carries its elements' errors in proportion.", "The states at the Fermi level are averaged over about 0.1 eV.", "A label such as Mg1 counts that element's sites, in the structure's order.", "The formation energy is relative to double hcp La, hcp Mg and fcc Pd (ferromagnetic in r²SCAN, unlike the real metal; the moments lower that metal by about 10 meV per Pd atom).", "Our list of phases has no other structure of this formula, so none was compared."], "structure": {"cell": {"a": 5.716, "b": 13.765, "c": 14.478}, "sites": [["La", "4a", 0, 0, 0], ["Mg", "8e", 0.25, 0.25, 0], ["Mg", "16m", 0, 0.1032, 0.3813], ["Mg", "16m", 0, 0.1599, 0.1818], ["Pd", "8d", 0.25, 0, 0.25]], "relaxed_in": "r²SCAN", "before_relaxation": {"source": "a calculated one from the Alexandria database", "space_group": "Fmmm", "cell": {"a": 5.734, "b": 13.785, "c": 14.578}, "sites": [["La", "4a", 0, 0, 0], ["Mg", "8e", 0.25, 0.25, 0], ["Mg", "16m", 0, 0.1032, 0.382], ["Mg", "16m", 0, 0.1595, 0.1813], ["Pd", "8d", 0.25, 0, 0.25]]}}, "values": {"formation_energy_eV_per_atom": -0.275, "energy_above_hull_meV_per_atom": 39, "cohesive_energy_eV_per_atom": 2.52, "band_gap_eV": 0.0, "states_at_fermi_level_per_eV_per_atom": 0.49, "unenhanced_sommerfeld_coefficient_mJ_per_K2_per_mol_of_atoms": 1.16, "density_g_per_cm3": 3.47, "volume_Å3_per_atom": 21.91, "magnetic_order": "none", "dimensions_of_bonding": 3, "is_polar": false, "nearest_neighbours_Å": {"Mg–Pd": 2.77, "Mg–Mg": 2.84, "La–Mg": 3.43}, "neighbours": {"La": "16 Mg (4 at 3.43, 8 at 3.62 and 4 at 3.73 Å)", "Mg1": "10 Mg (2 at 2.86, 4 at 3.01 and 4 at 3.24 Å) and 2 La at 3.73 Å [icosahedron]", "Mg2": "2 Pd at 2.77 Å, 8 Mg at 2.84 to 3.44 Å and 2 La at 3.62 Å [distorted icosahedron]", "Mg3": "2 Pd at 2.80 Å, 9 Mg at 2.99 to 3.47 Å and 1 La at 3.43 Å", "Pd": "8 Mg (4 at 2.77 and 4 at 2.80 Å) and 2 Pd at 2.86 Å"}, "shortest_distances_of_other_pairs_Å": {"La–Pd": 3.89}, "lowest_mixture_of_other_formulas": [{"formula": "Mg26Pd7", "space_group": "Fm-3", "share_of_atoms": 0.515, "formation_energy_eV_per_atom": -0.366, "structure_is_by_analogy": true}, {"formula": "La2Mg17", "space_group": "P6_3/mmc", "share_of_atoms": 0.307, "formation_energy_eV_per_atom": -0.093, "structure_is_from": "the Materials Project"}, {"formula": "LaMg2Pd", "space_group": "Cmcm", "share_of_atoms": 0.179, "formation_energy_eV_per_atom": -0.54, "structure_is_from": "the Materials Project"}], "energy_above_that_mixture_meV_per_atom": 39}, "notes_on_the_results": {"notes": ["The relaxed crystal is itself among the listed phases, one from Alexandria.", "No moments survive from a start with parallel spins."]}, "run_times": {"relaxation_and_ground_state": ["The learned potential PET-MAD, first guess at the structure, which DFT may not use (13 atoms): 16 s on 4 vCPUs (AMD EPYC).", "r²SCAN single point, 3 runs (13 atoms): from 11 s (108 k-points, light settings) to 22 s (32 k-points, spin-polarised) on 4 vCPUs (AMD EPYC), summing to 52 s.", "r²SCAN single point (13 atoms, 320 k-points): 12 s on 16 vCPUs (AMD EPYC).", "r²SCAN relaxation (13 atoms, 160 k-points, 6 steps): 10 s on 16 vCPUs (AMD EPYC).", "r²SCAN single point with band energies (13 atoms, 160 k-points, bands at 136 k-points): 10 s on 16 vCPUs (AMD EPYC).", "Together these used 13 vCPU-minutes."]}}